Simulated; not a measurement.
{"formula": "Zr3Cu4P2", "space_group": "P-62m", "property": "plasma frequency and Fermi velocity", "method": {"name": "r²SCAN", "program": "The DFT code and BoltzTraP2 26.3.1", "known_error": "In our tests on 28 metals, its plasma frequencies missed the measured ones by 13% in the median and were mostly too high, most of all in the magnets Fe and FeSn, at 1.7 and 2.6 times the measured."}, "notes": ["BoltzTraP2 interpolated the bands from 144 irreducible k-points. The sums over the Fermi surface are at 300 K, without spin–orbit coupling. The plasma frequency is Drude's, unscreened. All electrons are taken to have one mean free path λ, which isn't calculated. Correlations that make electrons heavier are left out."], "values": {"plasma_frequency_eV": 2.91, "rms_fermi_velocity_1e5_m_per_s": 3.65, "resistivity_times_mean_free_path_1e-16_ohm_m2": 22.2, "lowest_plasma_frequency_eV": 2.22, "highest_plasma_frequency_eV": 3.94, "resistivity_times_mean_free_path_along_best_axis_1e-16_ohm_m2": 11.8, "resistivity_times_mean_free_path_along_worst_axis_1e-16_ohm_m2": 39.8}, "structure": {"cell": {"a": 6.287, "c": 3.915}, "sites": [["Zr", "3f", 0.4158, 0, 0], ["Cu", "1a", 0, 0, 0], ["Cu", "3g", 0.7538, 0, 0.5], ["P", "2d", "1/3", "2/3", 0.5]], "relaxed_in": "r²SCAN", "starting_structure": "a calculated one from the Alexandria database"}, "ground_state": {"method": "r²SCAN", "program": "dft", "energy_above_hull_meV_per_atom": 42, "magnetic_order": "none"}, "notes_on_the_results": {"notes": ["The plasma frequency is 2.22 eV in the ab plane and 3.94 along c, with a root mean square of 2.91. On their own k-mesh, these sums have 0.36 states per eV and atom at the Fermi level.", "The resistivity times λ is 39.8 × 10⁻¹⁶ Ω m² in the ab plane and 11.8 along c, with a harmonic mean of 22.2."]}, "run_times": {"this_property": ["r²SCAN single point with band energies, 2 runs (9 atoms, 490 k-points): 21 s (bands at 70 k-points) and 32 s (bands at 144 k-points) on 4 vCPUs.", "r²SCAN single point with band energies (9 atoms, 490 k-points, bands at 320 k-points): 14 s on 16 vCPUs (AMD EPYC).", "BoltzTraP2, band interpolation and Boltzmann transport, 2 runs (9 atoms, 5 bands): 2 s (70 irreducible k-points) and 3 s (144 irreducible k-points) on 4 vCPUs (AMD EPYC).", "Together these used 7.6 vCPU-minutes."]}}